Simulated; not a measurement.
{"formula": "Cs2Ag2TiS4", "space_group": "P4_2/mcm", "property": "relaxed structure and ground state", "method": {"name": "LAK", "program": "VASP 6.6.1", "in_general": "The crystal is relaxed with density functional theory in VASP, a plane-wave PAW code, using LAK, a meta-GGA functional, with spin. DFT starts from a learned potential's guess (PET-MAD or PET-OMat) where that lies near the starting structure, and from the starting structure too where the guess goes far. A few collinear magnetic orders are tried wherever a moment survives, and the relaxation keeps the starting symmetry unless such an order lowers it. All this is at 0 K, for perfectly ordered crystals, without zero-point energy, spin–orbit coupling, a Hubbard U or long-range dispersion forces. VASP gives the energies, forces and stresses, and our own optimiser moves the atoms and the cell, with the stress corrected for the finite cutoff."}, "values": {"volume_Å3_per_atom": 29.45, "density_g_per_cm3": 4.12, "formation_energy_eV_per_atom": -1.227, "band_gap_eV": 2.01, "least_direct_gap_eV": 2.22, "magnetic_order": "none"}, "structure": {"cell": {"a": 6.19, "c": 13.837}, "sites": [["Cs", "4i", 0.2727, 0.2727, 0], ["Ag", "4e", 0, 0.5, 0.25], ["Ti", "2b", 0, 0, 0.25], ["S", "8o", 0.2101, 0.2101, 0.3507]], "relaxed_in": "LAK", "starting_structure": "a measured one from the Crystallography Open Database", "before_relaxation": {"space_group": "P4_2/mcm", "cell": {"a": 6.024, "c": 13.566}, "sites": [["Cs", "4i", 0.2714, 0.2714, 0], ["Ag", "4e", 0, 0.5, 0.25], ["Ti", "2b", 0, 0, 0.25], ["S", "8o", 0.2148, 0.2148, 0.3519]]}}, "measured": ["Measured at 153 K: a = 6.024 Å and c = 13.566 Å (Huang and Ibers, Inorganic Chemistry, 2001; COD 4319682). The relaxed volume is 7.7% larger. In the measured cell, the relaxed fractional coordinates put every atom within 0.05 Å of its measured place."], "notes_on_the_results": {"notes": ["Relaxed Cs₂Ag₂TiS₄: space group P4_2/mcm, 18 atoms in the primitive cell, 29.45 Å³ per atom, 4.12 g/cm³", "Neighbours: Cs has 8 S (4 at 3.65 and 4 at 3.83 Å) [CsS₈ cube]. Ag has 4 S at 2.62 Å and 2 Ti at 3.09 Å [AgS₄ tetrahedron, angles 93 to 120°]. Ti has 4 S at 2.31 Å and 4 Ag at 3.09 Å [TiS₄ tetrahedron]. S has 1 Ti at 2.31 Å, 2 Ag at 2.62 Å and 4 Cs (2 at 3.65 and 2 at 3.83 Å). The shortest Cs–Cs distance is 3.98 Å.", "Formation energy: −1.227 eV per atom, from bcc Cs (space group Im-3m), fcc Ag (space group Fm-3m), ω-Ti (space group P6/mmm, ferrimagnetic in LAK, unlike the real metal; LAK puts this form 16 meV per atom lower than hcp Ti) and orthorhombic S₈ (space group Fddd).", "Magnetism: no moments survive from a start with parallel spins.", "Band gap (LAK): 2.01 eV, indirect, from M to Γ. The least direct gap is 2.22 eV, at M."]}, "run_times": {"this_calculation": ["VASP, LAK single point (18 atoms, 18 k-points, spin-polarised, light settings): 7.8 min on 4 vCPUs (AMD EPYC).", "VASP, LAK single point (18 atoms, 75 k-points): 2.4 min on 16 vCPUs (AMD EPYC).", "The learned potential PET-OMat, finite-difference Hessian to precondition DFT's relaxation (18 atoms): 10 s on 4 vCPUs (AMD EPYC).", "VASP, LAK relaxation (18 atoms, 18 k-points, 4 steps): 8.9 min on 16 vCPUs (Intel Xeon).", "VASP, LAK single point with band energies (18 atoms, 16 k-points, bands at 41 k-points): 5.7 min on 16 vCPUs (AMD EPYC).", "Together these used 5.1 vCPU-hours."]}}